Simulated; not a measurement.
{"series": "added HX (0.8 per nm², or 1/8 for each (1×1) cell of the unreconstructed face), on bare Si(100), with buckled dimers (p(2×2))", "what_changes": "the halogen X", "about": "These values are gathered from the members' own records, and the series may have further members that aren't given here. A pair of members is compared in the methods that have both. The methods disagree on it if two put it in opposite orders, each by more than any stated margin, and it's otherwise too close to tell if one is within that margin. Signs are counted likewise. A percentage is null where the mean size is within the margin. Agreement between methods doesn't show that they're right.", "quantities": [{"quantity": "the mean energy of HX(g) → HX(surface, split or whole), in eV", "methods_and_checks": ["r²SCAN+rVV10, on the lowest structures that a search on learned potentials and DFT's relaxations found. A mean or a change counts from the starting surface. RPBE, rev-vdW-DF2 and HSE06 are single points on the r²SCAN+rVV10 structures and lattice, and of those only rev-vdW-DF2 has dispersion. The cell keeps the untreated lattice, so a modified layer can be strained. Energies have no zero-point, thermal or spin–orbit terms, and none is a barrier. Against measurements, r²SCAN+rVV10 overbound atoms on metals by a mean 12% of their bonds (28% for halogens), where RPBE erred by 5%, and its shifts of levels were off by 38%. Both missed our marks. No binding energy was checked on a semiconductor."], "members": [{"member": "F", "note": "The added atoms lie on the surface, and break none of its back bonds. Still whole: 0 of the 1 HF.", "r²SCAN+rVV10": -3.11, "RPBE": -2.53, "rev-vdW-DF2": -2.81, "HSE06": -2.94}, {"member": "Cl", "note": "The added atoms lie on the surface, and break none of its back bonds. Still whole: 0 of the 1 HCl.", "r²SCAN+rVV10": -2.93, "RPBE": -2.32, "rev-vdW-DF2": -2.66, "HSE06": -2.75}, {"member": "Br", "note": "The added atoms lie on the surface, and break none of its back bonds. Still whole: 0 of the 1 HBr.", "r²SCAN+rVV10": -3.0, "RPBE": -2.37, "rev-vdW-DF2": -2.73, "HSE06": -2.82}], "agreement": {"margin": 0.03, "all methods": {"on_each_member's_sign": {"agree": 3, "disagree": 0}, "on_each_pair's_order": {"agree": 3, "disagree": 0}}, "RPBE against r²SCAN+rVV10": {"on_each_member's_sign": {"agree": 3, "disagree": 0}, "on_each_pair's_order": {"agree": 3, "disagree": 0}, "mean_difference": 0.607, "mean_absolute_difference_as_percent_of_the_mean_size": 20.1, "mean_absolute_difference_in_changes_between_members_as_percent_of_their_mean_size": 27.8}, "rev-vdW-DF2 against r²SCAN+rVV10": {"on_each_member's_sign": {"agree": 3, "disagree": 0}, "on_each_pair's_order": {"agree": 3, "disagree": 0}, "mean_difference": 0.28, "mean_absolute_difference_as_percent_of_the_mean_size": 9.3, "mean_absolute_difference_in_changes_between_members_as_percent_of_their_mean_size": 16.7}, "HSE06 against r²SCAN+rVV10": {"on_each_member's_sign": {"agree": 3, "disagree": 0}, "on_each_pair's_order": {"agree": 3, "disagree": 0}, "mean_difference": 0.177, "mean_absolute_difference_as_percent_of_the_mean_size": 5.9, "mean_absolute_difference_in_changes_between_members_as_percent_of_their_mean_size": 5.6}}}, {"quantity": "the rise of the vacuum level over the slab's inside, in eV", "methods_and_checks": ["r²SCAN+rVV10, on the lowest structures that a search on learned potentials and DFT's relaxations found. A mean or a change counts from the starting surface. RPBE, rev-vdW-DF2 and HSE06 are single points on the r²SCAN+rVV10 structures and lattice, and of those only rev-vdW-DF2 has dispersion. The cell keeps the untreated lattice, so a modified layer can be strained. Energies have no zero-point, thermal or spin–orbit terms, and none is a barrier. Against measurements, r²SCAN+rVV10 overbound atoms on metals by a mean 12% of their bonds (28% for halogens), where RPBE erred by 5%, and its shifts of levels were off by 38%. Both missed our marks. No binding energy was checked on a semiconductor."], "members": [{"member": "F", "r²SCAN+rVV10": 0.1, "RPBE": 0.11, "rev-vdW-DF2": 0.12, "HSE06": 0.12}, {"member": "Cl", "r²SCAN+rVV10": 0.07, "RPBE": 0.09, "rev-vdW-DF2": 0.09, "HSE06": 0.09}, {"member": "Br", "r²SCAN+rVV10": 0.06, "RPBE": 0.07, "rev-vdW-DF2": 0.08, "HSE06": 0.08}], "agreement": {"margin": 0.03, "all methods": {"on_each_member's_sign": {"agree": 3, "disagree": 0}, "on_each_pair's_order": {"agree": 1, "disagree": 0, "too_close_to_tell": 2}}, "RPBE against r²SCAN+rVV10": {"on_each_member's_sign": {"agree": 3, "disagree": 0}, "on_each_pair's_order": {"agree": 1, "disagree": 0, "too_close_to_tell": 2}, "mean_difference": 0.0133, "mean_absolute_difference_as_percent_of_the_mean_size": 17.4, "mean_absolute_difference_in_changes_between_members_as_percent_of_their_mean_size": null}, "rev-vdW-DF2 against r²SCAN+rVV10": {"on_each_member's_sign": {"agree": 3, "disagree": 0}, "on_each_pair's_order": {"agree": 1, "disagree": 0, "too_close_to_tell": 2}, "mean_difference": 0.02, "mean_absolute_difference_as_percent_of_the_mean_size": 26.1, "mean_absolute_difference_in_changes_between_members_as_percent_of_their_mean_size": null}, "HSE06 against r²SCAN+rVV10": {"on_each_member's_sign": {"agree": 3, "disagree": 0}, "on_each_pair's_order": {"agree": 1, "disagree": 0, "too_close_to_tell": 2}, "mean_difference": 0.02, "mean_absolute_difference_as_percent_of_the_mean_size": 26.1, "mean_absolute_difference_in_changes_between_members_as_percent_of_their_mean_size": null}}}, {"quantity": "the energy to take off SiX(g), in eV", "methods_and_checks": ["r²SCAN+rVV10. Each value is one local removal from the lowest structure that a search found, with ligands from within 5 Å. What stays behind was only relaxed, so a value is an upper bound, and can jump by several eV between members with the atom that was within reach and how well its hole heals. All the methods share those structures, so their agreement doesn't make such a jump a trend in etching. None has been checked against a measurement. RPBE, rev-vdW-DF2 and HSE06 are single points on the r²SCAN+rVV10 structures and lattice, and of those only rev-vdW-DF2 has dispersion. The cell keeps the untreated lattice, so a modified layer can be strained. Energies have no zero-point, thermal or spin–orbit terms, and none is a barrier."], "members": [{"member": "F", "note": "Bonds cut: 3 Si–Si and 1 Si–F. It had none of its 1 ligand, and took 1 from other atoms.", "r²SCAN+rVV10": 5.86, "RPBE": 5.03, "rev-vdW-DF2": 5.37, "HSE06": 5.8}, {"member": "Cl", "note": "Bonds cut: 3 Si–Si and 1 Si–Cl. It had none of its 1 ligand, and took 1 from other atoms.", "r²SCAN+rVV10": 5.83, "RPBE": 4.94, "rev-vdW-DF2": 5.4, "HSE06": 5.75}, {"member": "Br", "note": "Bonds cut: 3 Si–Si and 1 Si–Br. It had none of its 1 ligand, and took 1 from other atoms.", "r²SCAN+rVV10": 5.85, "RPBE": 4.93, "rev-vdW-DF2": 5.43, "HSE06": 5.75}], "agreement": {"margin": 0.03, "all methods": {"on_each_member's_sign": {"agree": 3, "disagree": 0}, "on_each_pair's_order": {"agree": 0, "disagree": 1, "too_close_to_tell": 2}}, "RPBE against r²SCAN+rVV10": {"on_each_member's_sign": {"agree": 3, "disagree": 0}, "on_each_pair's_order": {"agree": 0, "disagree": 0, "too_close_to_tell": 3}, "mean_difference": -0.88, "mean_absolute_difference_as_percent_of_the_mean_size": 15.1, "mean_absolute_difference_in_changes_between_members_as_percent_of_their_mean_size": null}, "rev-vdW-DF2 against r²SCAN+rVV10": {"on_each_member's_sign": {"agree": 3, "disagree": 0}, "on_each_pair's_order": {"agree": 0, "disagree": 0, "too_close_to_tell": 3}, "mean_difference": -0.447, "mean_absolute_difference_as_percent_of_the_mean_size": 7.6, "mean_absolute_difference_in_changes_between_members_as_percent_of_their_mean_size": null}, "HSE06 against r²SCAN+rVV10": {"on_each_member's_sign": {"agree": 3, "disagree": 0}, "on_each_pair's_order": {"agree": 0, "disagree": 0, "too_close_to_tell": 3}, "mean_difference": -0.08, "mean_absolute_difference_as_percent_of_the_mean_size": 1.4, "mean_absolute_difference_in_changes_between_members_as_percent_of_their_mean_size": null}}}]}